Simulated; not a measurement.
{"conductor": "RhAl (CsCl type)", "boundary": "Σ83 (735)[11-2] symmetric tilt boundary", "disorientation_deg": 42.7, "series": ["The resistance of grain boundaries in RhAl (CsCl type): symmetric tilt about [11-2]", "The resistance of the Σ83 (735)[11-2] symmetric tilt boundary in cubic conductors"], "method": "Landauer transmission at zero bias between two semi-infinite perfect crystals, from plane-wave PAW DFT in our DFT code, in r²SCAN, PBEsol and LAK (the meta-GGA of Lebeda, Aschebrock and Kümmel), all on one structure. The junction's potential comes from a slab of 295 atoms, with about 15 Å or more of each crystal, k-points that span 57 Å or more, Fermi–Dirac occupations at 300 K and no search for lower electronic states. Each crystal's potential comes from a bulk run of its own. The plane waves fade out smoothly around 450 eV in r²SCAN, 360 eV in PBEsol and 570 eV in LAK. The conductance per area, G, is averaged over the electrons' energies at 300 K, with the atoms at rest, and is summed over 514 inequivalent k-points in r²SCAN, which the program refined. With G₁ and G₂ the perfect crystals' ballistic conductances, the specific resistance is 1/G − (1/G₁ + 1/G₂)/2, a formula that takes the arriving electrons' directions to be randomised. 1 fΩ m² is 10⁻¹⁵ Ω m². In r²SCAN, PBEsol and LAK we left out the program's second self-consistent run, at 300 K and on refined k-points.", "structure_found_by": "The clean boundary is flat, ordered and at 0 K. 389 trials on interatomic potentials, ranked by the learned potential PET-MAD, proposed its forms, at the crystal's own composition. r²SCAN relaxed the best in a periodic bicrystal, whose boundaries are about 13 Å apart, and this is the lowest that ended soundly, or the simplest that ties with it. It was then set between two perfect crystals at r²SCAN's lattice, which were held at the offset of that bicrystal's grains, and r²SCAN relaxed the 19 Å between them again, in a slab with about 7 Å or more of each.", "tests": "On 15 ordered grain boundaries in 11 conductors, 25 Å of each crystal in the slab changed the resistance by at most 0.5%. Relaxing a region about 10 Å thicker around each of those boundaries changed its resistance by at most 2%. As a second code, SIESTA with TBtrans repeated 200 of our smaller ordered boundaries in PBEsol, on the same structures and by the same formula. Of those, 95 had a guest, and 183 were drawn at random. It gave no result on 2 more. Our DFT code's whole resistance differed from SIESTA's by a median 1.3%, and by at most 20%.", "lab_check": "We found no usable measurement of the resistance of a boundary or fault in such a compound. On elemental metals' clean boundaries this method missed its lab check, as in earlier studies, since real polycrystals resisted up to several times as much.", "doubts": ["Some of these results are doubtful; see the notes after them."], "results": {"r²SCAN": {"specific_resistance_fOhm_m2": 3.33, "conductance_per_fOhm_m2": 0.1755, "perfect_crystal's_ballistic_conductance_per_fOhm_m2": 0.423, "percent_of_channels_reflected": 58.5, "program's_estimate_of_the_k_sum's_error_in_the_conductance_percent": 0.7}, "PBEsol": {"specific_resistance_fOhm_m2": 3.19, "conductance_per_fOhm_m2": 0.1818, "perfect_crystal's_ballistic_conductance_per_fOhm_m2": 0.432, "percent_of_channels_reflected": 58.0, "program's_estimate_of_the_k_sum's_error_in_the_conductance_percent": 0.7}, "LAK": {"specific_resistance_fOhm_m2": 3.58, "conductance_per_fOhm_m2": 0.1659, "perfect_crystal's_ballistic_conductance_per_fOhm_m2": 0.408, "percent_of_channels_reflected": 59.3, "program's_estimate_of_the_k_sum's_error_in_the_conductance_percent": 0.7}}, "range_across_methods_as_percent_of_their_mean": 11.6, "resistivity_that_one_such_boundary_across_a_line_every_10_nm_would_add_uOhm_cm": {"r²SCAN": 33.3, "PBEsol": 31.9, "LAK": 35.8}, "copper_calculated_likewise": {"boundary": "Σ5 (210)[001] symmetric tilt boundary", "specific_resistance_fOhm_m2": {"r²SCAN": 0.142, "PBEsol": 0.14, "LAK": 0.146}, "this_boundary's_over_that": {"r²SCAN": 23, "PBEsol": 23, "LAK": 25}}, "the_boundary": {"about": "In r²SCAN, for the clean boundary in the periodic bicrystal. A bond joins unlike atoms within 3.22 Å. An atom is disturbed if its neighbours lie, as a root mean square, over a tenth of the shortest bond from their places in either grain.", "lattice_constants_A": [2.979, 2.979, 2.979], "energy_J_m2": 1.594, "excess_volume_A3_per_A2": 0.41, "repeat's_area_A2": 80.8, "the_boundary's_plane_is": "no mirror or glide plane", "disturbed_atoms_per_nm2": 35.9, "net_bonds_missing_per_nm2": 14.8, "shortest_distances_A": {"bicrystal": {"Al–Al": 2.5, "Al–Rh": 2.34, "Rh–Rh": 2.69}, "bulk": {"Al–Al": 2.98, "Al–Rh": 2.58, "Rh–Rh": 2.98}}}, "its_electrons": {"method": "r²SCAN", "percent_reflected_at_0.15_eV_below_the_Fermi_level_at_it_and_0.15_eV_above": [56, 59, 59], "least_and_most_Bader_charge_e": {"between_the_crystals": {"Al": [1.7, 2.16], "Rh": [-2.56, -1.78]}, "in_the_lower_crystal": {"Al": 2.15, "Rh": -2.15}}}, "structure": {"repeat_in_the_plane_A": [[7.2959, 0.0, 0.0], [-1.216, 11.0781, 0.0]], "lower_crystal": {"fills_the_heights_below_A": 3.236, "vectors_A": [[-7.2959, 0.0, 0.0], [1.216, -11.0781, 0.0], [-2.432, 4.538, 0.3269]], "atoms_A": [["Rh", 1.95, 0.271, 3.809], ["Al", 1.95, 1.072, 6.261]]}, "atoms_between_A": [["Al", 4.384, 4.532, 3.306], ["Rh", 3.169, 6.802, 3.476], ["Al", 1.949, 9.079, 3.639], ["Rh", 1.953, 0.27, 3.811], ["Al", 0.741, 2.54, 3.974], ["Rh", -0.476, 4.801, 4.136], ["Al", 5.604, 7.066, 4.288], ["Rh", 4.385, 9.341, 4.45], ["Al", 4.383, 0.536, 4.626], ["Rh", 3.168, 2.805, 4.791], ["Al", 1.954, 5.067, 4.961], ["Rh", 0.734, 7.342, 5.103], ["Al", -0.475, 9.609, 5.28], ["Rh", 6.823, 0.803, 5.426], ["Al", 5.606, 3.063, 5.616], ["Rh", 4.397, 5.32, 5.754], ["Al", 3.165, 7.589, 5.903], ["Rh", 1.951, 9.875, 6.086], ["Al", 1.964, 1.074, 6.28], ["Rh", 0.739, 3.337, 6.431], ["Al", -0.466, 5.591, 6.6], ["Rh", 5.606, 7.859, 6.723], ["Al", 4.382, 10.134, 6.884], ["Rh", 4.395, 1.338, 7.055], ["Al", 3.17, 3.603, 7.291], ["Rh", 1.961, 5.87, 7.375], ["Al", 0.737, 8.132, 7.594], ["Rh", -0.476, 10.412, 7.706], ["Al", 6.843, 1.604, 7.898], ["Rh", 5.615, 3.845, 8.075], ["Al", 4.389, 6.086, 8.18], ["Rh", 3.161, 8.373, 8.301], ["Al", 1.928, 10.685, 8.58], ["Rh", 1.964, 1.87, 8.703], ["Al", 0.78, 4.135, 8.956], ["Rh", -0.418, 6.368, 9.013], ["Al", 5.634, 8.638, 9.15], ["Rh", 4.386, 10.954, 9.26], ["Al", 4.36, 2.141, 9.602], ["Rh", 3.174, 4.376, 9.713], ["Al", 1.967, 6.611, 10.039], ["Rh", 0.752, 8.879, 10.043], ["Al", 0.749, 0.117, 10.257], ["Rh", 6.877, 2.365, 10.35], ["Rh", 4.428, 6.883, 10.497], ["Al", 5.604, 4.586, 10.514], ["Al", 3.185, 9.122, 10.596], ["Rh", 3.087, 0.43, 10.975], ["Al", 2.034, 2.644, 11.425], ["Rh", 0.755, 4.872, 11.432], ["Rh", 5.575, 9.426, 11.476], ["Al", -0.443, 7.162, 11.535], ["Al", 5.539, 0.688, 11.605], ["Al", 4.135, 7.654, 12.77], ["Rh", 3.059, 9.916, 12.786], ["Al", 6.583, 3.121, 12.798], ["Rh", 5.426, 5.417, 12.807], ["Rh", 0.474, 0.802, 12.88], ["Al", 0.504, 9.621, 12.897], ["Al", 2.87, 4.957, 13.118], ["Rh", 1.611, 7.233, 13.287], ["Rh", 4.107, 2.693, 13.62], ["Al", 5.412, 0.524, 14.101], ["Rh", 5.41, 9.338, 14.214], ["Al", -0.707, 7.076, 14.26], ["Rh", 0.497, 4.782, 14.362], ["Al", 1.715, 2.503, 14.388], ["Rh", 2.886, 0.241, 14.724], ["Al", 2.894, 8.978, 14.958], ["Rh", 4.13, 6.747, 15.067], ["Al", 5.317, 4.456, 15.094], ["Rh", 6.61, 2.266, 15.325], ["Al", 0.535, 0.01, 15.464], ["Rh", 0.506, 8.782, 15.69], ["Al", 1.698, 6.51, 15.752], ["Rh", 2.912, 4.245, 15.944], ["Al", 4.115, 1.997, 16.087], ["Rh", 4.145, 10.798, 16.421], ["Al", 5.356, 8.502, 16.519], ["Rh", 6.562, 6.241, 16.681], ["Al", 0.5, 4.004, 16.762], ["Rh", 1.697, 1.738, 16.979], ["Al", 1.698, 10.546, 17.114], ["Rh", 2.918, 8.244, 17.346], ["Al", 4.128, 5.964, 17.456], ["Rh", 5.349, 3.714, 17.604], ["Al", 6.573, 1.468, 17.779], ["Rh", -0.719, 10.268, 17.971], ["Al", 0.482, 7.99, 18.099], ["Rh", 1.704, 5.721, 18.276], ["Al", 2.919, 3.464, 18.399], ["Rh", 4.127, 1.199, 18.613], ["Al", 4.134, 9.995, 18.797], ["Rh", 5.348, 7.724, 18.955], ["Al", 6.565, 5.451, 19.09], ["Rh", 0.484, 3.198, 19.255], ["Al", 1.704, 0.931, 19.412], ["Rh", 1.701, 9.734, 19.592], ["Al", 2.914, 7.454, 19.761], ["Rh", 4.134, 5.188, 19.911], ["Al", 5.347, 2.925, 20.062], ["Rh", 6.566, 0.663, 20.242], ["Al", -0.729, 9.467, 20.402], ["Rh", 0.485, 7.194, 20.564], ["Al", 1.701, 4.927, 20.723], ["Rh", 2.914, 2.665, 20.885], ["Al", 4.13, 0.398, 21.055], ["Rh", 4.131, 9.202, 21.223], ["Al", 5.348, 6.929, 21.39], ["Rh", 6.562, 4.661, 21.541], ["Al", 0.485, 2.397, 21.712]], "upper_crystal": {"fills_the_heights_above_A": 21.787, "vectors_A": [[7.2959, 0.0, 0.0], [-1.216, 11.0781, 0.0], [2.432, -4.538, 0.3269]], "atoms_A": [["Rh", 4.13, 10.807, 16.311], ["Al", 4.13, 10.006, 18.763]]}}, "notes_on_the_results": {"doubts": ["In the transmission's longer slab r²SCAN leaves a force of 0.12 eV/Å on a relaxed atom."]}, "run_times": ["r²SCAN relaxation between two leads, in our DFT code (197 atoms): 212 s on 32 vCPUs (AMD EPYC).", "r²SCAN transmission in our DFT code (295 atoms): 490 s on one H100.", "PBEsol transmission in our DFT code (295 atoms): 463 s on one H100.", "LAK transmission in our DFT code (295 atoms): 652 s on one H100."]}